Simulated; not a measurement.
{"film": "Ir", "face": "Ir(111)", "precursor": "Ir(EtCp)(cod)", "co_reactants": ["CH3CH2OH"], "abbreviations": {"EtCpH": "1-ethylcyclopentadiene, C7H10", "EtCp": "ethylcyclopentadienyl, C7H9", "cod": "1,5-cyclooctadiene, C8H12"}, "about": "A calculated cycle of thermal atomic layer deposition (ALD), in growth on one face of the film itself, so it says nothing of nucleation on another material. Its values are calculated, and use a measurement only where they say so. The precursor and the process may never have been tried, and volatility wasn't calculated. * marks an adsorbed species, (g) a gas and (s) a solid. Formulas show which atoms are joined, and no multiple bonds.", "caveat": "In rev-vdW-DF2's tests of this slab with Cl, CO and an adatom, a finer k-mesh than the energies' moved an energy of adsorption by up to 0.02 eV (1.0%), a wider cell (where the site was the same) by 0.05 eV (2.3%), and more held layers by 0.06 eV (2.9%), where the percentages are of those energies' mean size.", "series": ["Thermal ALD on Ir(111) with CH3CH2OH, in which the metal's precursor changes", "Thermal ALD on Ir(111) from Ir(EtCp)(cod), in which the co-reactant changes", "Thermal ALD from Ir(EtCp)(cod) and CH3CH2OH, in which the film or its face changes"], "conditions": "Ir(EtCp)(cod) at 10 Pa for 2 s, then CH3CH2OH at 100 Pa for 10 s, each followed by 5 s in vacuum.", "method": {"slab": "The slab was cut from the crystal at rev-vdW-DF2's lattice (a = 3.859 Å), and is 11.1 Å thick, with its lowest 67% of atoms held.", "dft": "Plane-wave PAW DFT in our DFT code. Each adsorbed fragment and each step was calculated alone on a slab about 11 to 14 Å wide. Learned potentials proposed poses and paths, and rev-vdW-DF2 gave the structures and the adsorbates' harmonic vibrations. r²SCAN+rVV10, optB88-vdW and RPBE are single points on those. optB88-vdW is close kin to rev-vdW-DF2, so their agreement shows little. RPBE has no dispersion, and can leave a molecule unbound on those structures, which acts as a false barrier to its landing, so its kinetics means little for bulky precursors.", "network": "The steps were listed by rule: the loss of each ligand, the scissions of small fragments, chosen transfers of H and of ligands, and the ways to volatile products. A step outside that list may be faster. A metal complex or silane that any of our cycles doses is taken only in the pose in which it lands, even where a step makes it on the face. Some have a form that is lower by 0.2 to about 2 eV, so such a step can be far too slow. A larger ligand breaks down only by the one or two routes that a rough search with the learned potential PET-MAD found easiest, and takes H in one order. That choice matters: for one Ru precursor, adding other cycles' carbon fragments cut the growth 7 to 600 times, and the precursor's own deposition thousands of times.", "rates": "Harmonic transition-state theory, on the adsorbates' own modes less a saddle's lowest, with those under 50 cm⁻¹ raised to that, and ideal gases with their full entropy. There's no tunnelling, and equivalent paths count once. Diffusion and a molecule's landing in its adsorbed state are assumed to have no barrier. An atom joins or leaves a solid, with no barrier, as a bare adatom. On a flat face a lone one usually lies well above the solid, so the last ligand may leave more easily at a real step or island. A metal atom can also do so with one of the face's O, as at a kink, and in a further run with one halogen. Either can give etching, which may or may not be real. Where DFT's layers of a compound film's own elements, or of Al or Zn, gather into islands, atoms also pass straight between those and the solids, which can speed etching as well as growth, though a step's values are a lone adatom's. Other atoms first have to leave theirs.", "simulation": "Our own mean-field rate equations, with 15 sites a nm² and nothing fitted to measurements, ran from the clean face for up to 100 cycles. Residues can go on building up for thousands, so even a growth that isn't marked as still changing may later fall, or stop. By-products never return, one with a metal, Si or B but no C or H leaves no faster than its vapour pressure in that functional allows (where it isn't also a reactant, and the calculated solids and 100 Pa of O2 can make it up; RPBE's is often many powers of ten above the others', and can give false etching), and the face keeps its structure. In a cycle, residues stay on top and block the face, and a solid that their chemical potentials favour is only noted. The precursor was also run by itself, on the steps that all its cycles on this face share, and once more with its metal's carbides, nitrides, oxides and phosphides free to grow and one atomic layer of the film within reach. Any carbon of its own can also become graphite, with no barrier, in a third such run, and in no other. In those three its own O, and its N except on a nitride, are crowded as its other fragments are. No other solid has a surface of its own, so the model can miss the growth of an oxide that ends a real window. The cycles ended sooner only where they repeated exactly, or were very slow to integrate. Any others are marked as still changing if their deposit varied by over 5% plus 0.005 atoms a nm² in the last 30, unless they swing. A swing's mean can depend on the time steps. Bare foreign adatoms that are under 1e-20 a site name no solid, unless the face also holds islands of them, or bare carbon chains.", "crowding": "A fragment's binding weakens as in DFT's layers of it, or of one with the same two or more atoms other than H, and steeply beyond the densest, which a small cell can make too sharp for a large ligand. Any other, and NH3, is raised by the layer's spreading pressure times its van der Waals footprint, and if it's volatile by at most its binding. Any attraction in DFT's layers is left out, unless single atoms gather into islands. A gas with a calculated vapour pressure counts as volatile above 1e-4 Pa, a sharp switch that can itself start or stop the growth. Only this cycle's own layers lend their curves, so another cycle on this face may crowd the same fragment differently. A molecule that may lie on top of the layer takes almost no room, so one that evaporates slowly can pile up past a layer. A metal complex's saddle is raised as its reactants are, and any other by the mean of its two sides. There are no hydrogen bonds between unlike species, so NH3 and H2O are hindered too much. In 5678 of our rev-vdW-DF2 calculations of a fragment or a saddle in a layer of another, made after this rule was chosen, the mean rise was 0.52 eV, and 0.80 eV by this rule, whose mean error was 0.50 eV (77% of the rises' mean size). 40% of those layers were of O, CO, Cl or F, and 75% on pure metals. A full layer can jam, since a step's products need their whole size in it, which can give a false lack of growth. Growth can be very sensitive to those sizes: making one residue 7% smaller cut one cycle's a hundredfold, and giving fragments that differ only in H their own sizes, in place of one, moved some onsets by over 200 K, in several functionals alike. The model also assumes that H crowds only H, that bare metal atoms crowd only each other, that a co-reactant's own O, N, halogen, Si, B, Al or Zn species crowd only each other (but for O beside a halide or oxide precursor), and that all the rest crowd each other. In DFT's layers those groups do crowd each other. The assumption stands in for a real layer's defects and for reactions on top of it, so the groups' amounts can add up to more than a real face holds. One further run has a single group. Where a layer was calculated in two cells, and its lone fragment binds more strongly in the wider one than in the narrower, that gain is left out, as is any smaller repulsion."}, "checks_against_measurements": ["This model missed our pass mark against published processes (70% of each outcome right, and temperatures within 50 K, better than guessing their median and 75% in order). So did an earlier version, whose cases guided its changes. It ran at its own doses, on flat faces, and is fitted to no case, but wasn't built blind to any. Growth counted, self-limited or not, at any temperature that the paper tried, unless one foreign solid stayed favoured. The figures are rev-vdW-DF2's. Its new cases are too few for a pass. Of 6 processes that grew the metal, it grew it in 3, but all of those are just old cases with one more dose. In 6 that grew an oxide or a nitride, it grew no metal, but nothing else either. For 7 precursors, its temperatures of decomposition were a mean 219 K from the published ones (42% of the absolute temperature; +162 K with its sign), or 120 K (23%; +40 K) if their carbon can become graphite, against 85 K for guessing their median. Many of the published ones are only upper bounds, and one is disputed. On the old cases, which are no test of the changes, it grew the metal in 19 of the 24 that did (RPBE in 4, and rev-vdW-DF2 in 2 if every adsorbate crowds every other), and wrongly in 3 of the 11 that didn't. It was off by 78 K (16%; +58 K) in 18 lowest reported temperatures of growth, against 47 K for guessing, and by 267 K (50%; +255 K) in 8 of decomposition, or 126 K (24%; +37 K) with graphite, against 86 K. Temperatures outside 50 to 650 °C count as those ends, and without graphite 9 of the 15 precursors didn't decompose below 650 °C. Most of the processes that grew the metal burn the ligands of Ru, Rh or Ir, and none confirms the model's growth from a chloride, or of a silicide or an aluminide.", "Against the tabulated enthalpies of 26 whole reactions of 12 precursors (halides, carbonyls and RuO₄), for each molecule of precursor, the mean absolute error was 1.57 eV (47% of the mean size) in rev-vdW-DF2, 1.59 (47%) in r²SCAN+rVV10, 1.94 (57%) in optB88-vdW and 1.76 (52%) in RPBE. Every one was too far uphill in every method, so the methods' spread doesn't show this error. VASP repeated three of them in all but RPBE, and was a further 0.05 to 0.36 eV uphill (2% to 13% of the error). In rev-vdW-DF2, 93 differences between them of over 0.3 eV (5.1 on average) were 15% off, and 95% had the right sign. So rev-vdW-DF2 missed our pass mark (0.5 eV and 15%). For 3 that burn two precursors' ligands, the mean absolute error was 5.53 eV (8.9% of the mean size) in rev-vdW-DF2, 4.46 (7.1%) in r²SCAN+rVV10, 5.67 (9.1%) in optB88-vdW and 4.88 (7.8%) in RPBE. So rev-vdW-DF2 missed our pass mark (the same).", "Against 15 barriers of small molecules on Ru, Rh, Ir and NiAl, derived from measurements (three are those of functionals that match molecular beams, one of them RPBE), the mean absolute error was 0.41 eV (46% of the mean size) in rev-vdW-DF2, 0.50 (55%) in r²SCAN+rVV10, 0.35 (39%) in optB88-vdW and 0.16 (18%) in RPBE. On average rev-vdW-DF2 put the 7 from the gas 0.56 eV (77%) too low, the 5 splittings on the surface 0.29 eV (31%) too low and the 3 recombinations 0.28 eV (22%) too high. In rev-vdW-DF2, 29 differences between them of over 0.2 eV (0.87 on average) were 58% off, and 86% had the right sign. So rev-vdW-DF2 missed our pass mark (0.2 eV and 25%, with differences under 50% off and 85% right in sign). RPBE met it. Trends between faces are barely tested. No measured case had a halogen, a precursor or a large ligand, or was on Mo or a silicide.", "Against 9 binding energies of H, O and small molecules on Ru, Rh and Ir, derived from measurements, the mean absolute error was 0.33 eV (29% of the mean size) in rev-vdW-DF2, 0.49 (43%) in r²SCAN+rVV10, 0.33 (29%) in optB88-vdW and 0.29 (25%) in RPBE. In rev-vdW-DF2, all of them were too strong. RPBE's error is mostly that of NH₃ and two alkanes, which it binds too weakly or not at all. In rev-vdW-DF2, 7 differences between them of over 0.2 eV (0.61 on average) were 25% off, and 100% had the right sign. So rev-vdW-DF2 missed our pass mark (0.2 eV and 25%, with differences under 50% off and 85% right in sign). Trends between faces are barely tested. No measured case had a halogen, a precursor or a large ligand, or was on Mo or a compound."], "this_network": {"fragments": 100, "steps": {"with a saddle": 127, "with no saddle on their lowest proposed path": 2, "with an estimated top": 4}, "layers": 12}, "how_steps_are_given": "Each functional's list is the reaction energy and the barrier (electronic, in eV), and log10 of the rate constant per second at 200, 300 and 400 °C. All are for the bare face, and count from reactants that lie apart, so crowding changes them. A rate is the constant times each reactant's coverage, and a landing's is for one site at its dose's pressure. The bonds and the prefactor are rev-vdW-DF2's, and the prefactor goes with the electronic barrier at 300 °C. The lists of fastest steps rank only scissions, chosen transfers and desorption, and not additions or most other reverse steps, which may be faster.", "cycle": {"simulation": "rev-vdW-DF2's at 400 °C", "outcome": "no growth of Ir, with solid C favoured", "route": "A closed route for one unit of film, which doesn't run at any useful rate. It's pieced together from the commonest steps in any of that simulation's cycles, with a preference for taking up a co-reactant and for ordinary by-products.", "net": {"reaction": "Ir(EtCp)(cod)(g) + 9/2 CH3CH2OH(g) → Ir(s) + 9/2 CH3CHO(g) + 15/2 C2H4(g)", "electronic energy, and free energy at 200, 300 and 400 °C with each gas at 1 bar, in eV": {"rev-vdW-DF2": [6.23, -0.21, -1.37, -2.52], "r²SCAN+rVV10": [6.97, 0.53, -0.63, -1.78], "optB88-vdW": [5.77, -0.67, -1.83, -2.98], "RPBE": [3.99, -2.45, -3.61, -4.77]}, "agreement": "The functionals agree on the sign at 300 °C, where they differ by up to 2.98 eV, or 160% of its mean size.", "by_other_methods": {"about": "Enthalpy at 298 K, partly from measurement. The gases and the solid's free atoms are in each method, in Gaussians, with rev-vdW-DF2's vibrations. The atoms condense by their elements' measured enthalpies of sublimation (CRC Handbook, 2000), and a compound forms from its elements in rev-vdW-DF2. It has no spin–orbit coupling, whose lowering of a heavy atom would put deposition further downhill. No rate or simulation uses it. Against the tabulated enthalpies of 12 reductions of gaseous halides and oxides by H₂, the mean absolute error was 0.46 eV (20% of the mean size) in ωB97M-V, 0.55 (23%) in ωB97M(2) and 0.35 (15%) in CCSD(T). So ωB97M-V missed our pass mark (0.5 eV and 15%). On the 26 reactions by which the slabs' methods were checked, the mean absolute error was 0.72 eV (21% of the mean size) in ωB97M-V, 0.85 (25%) in ωB97M(2) and 0.32 (9.4%) in CCSD(T). On the 3 that burn ligands, the mean absolute error was 1.68 eV (2.7% of the mean size) in ωB97M-V, 1.68 (2.7%) in ωB97M(2) and 0.32 (2.1%) in CCSD(T) (on the 1 that gave a value). No scored case had Rh or Ir.", "enthalpy_at_25_°C_eV": {"CCSD(T)": 5.94, "ωB97M-V": 5.82, "ωB97M(2)": 6.78}}}, "doses": [{"dose": "Ir(EtCp)(cod)", "sum": "Ir(EtCp)(cod)(g) + CCHCHCCHC* → Ir(s) + 3 CCHCHC* + 9/2 C2H4(g)", "steps": [{"step": "Ir(EtCp)(cod)(g) → Ir(EtCp)(cod)*", "rev-vdW-DF2": [-1.34, 0.0, 3.6, 3.6, 3.5], "r²SCAN+rVV10": [-1.66, 0.0, 3.6, 3.6, 3.5], "optB88-vdW": [-1.46, 0.0, 3.6, 3.6, 3.5], "RPBE": [0.24, 0.24, -4.7, -4.1, -3.6]}, {"step": "Ir(EtCp)(cod)* → Ir(cyclo[CCH2CH2CHCHCH2CH2CH])(EtCp)* + H*", "rev-vdW-DF2": [-2.6, 0.51, 9.6, 10.2, 10.7], "r²SCAN+rVV10": [-3.0, 0.4, 10.8, 11.1, 11.4], "optB88-vdW": [-2.39, 0.58, 8.9, 9.6, 10.2], "RPBE": [-0.9, 1.08, 3.6, 5.2, 6.4], "bonds_at_the_saddle": "C–H 1.68 Å", "log10_prefactor": 14.7}, {"step": "Ir(cyclo[CCH2CH2CHCHCH2CH2CH])(EtCp)* → Ir(EtCp)* + cyclo[CCH2CH2CHCHCH2CH2CH]*", "note": "Its lowest proposed path had no saddle. Any further barrier is the height of a pose on that path over the lowest one.", "rev-vdW-DF2": [0.03, 1.37, 0.2, 2.8, 4.6], "r²SCAN+rVV10": [0.0, 1.45, -0.6, 2.0, 4.0], "optB88-vdW": [0.03, 1.33, 0.7, 3.1, 4.9], "RPBE": [-0.43, 1.27, 1.3, 3.6, 5.3], "log10_prefactor": 14.8}, {"step": "cyclo[CCH2CH2CHCHCH2CH2CH]* → cyclo[CCH2CH2CHCCH2CH2CH]* + H*", "rev-vdW-DF2": [-0.47, 0.14, 12.6, 12.7, 12.7], "r²SCAN+rVV10": [-0.57, 0.07, 13.0, 13.1, 13.1], "optB88-vdW": [-0.37, 0.25, 11.4, 11.7, 11.8], "RPBE": [-0.28, 0.3, 10.9, 11.2, 11.5], "bonds_at_the_saddle": "C–H 1.40 Å", "log10_prefactor": 13.9}, {"step": "cyclo[CCH2CH2CHCCH2CH2CH]* → cyclo[CCH2CH2CHCCHCH2CH]* + H*", "rev-vdW-DF2": [-0.38, 0.32, 10.5, 11.0, 11.3], "r²SCAN+rVV10": [-0.43, 0.3, 10.7, 11.1, 11.4], "optB88-vdW": [-0.33, 0.41, 9.6, 10.2, 10.7], "RPBE": [-0.3, 0.4, 9.7, 10.3, 10.7], "bonds_at_the_saddle": "C–H 1.51 Å", "log10_prefactor": 13.8}, {"step": "cyclo[CCH2CH2CHCCHCH2CH]* → cyclo[CCCH2CH2CCHCH2CH]* + H*", "rev-vdW-DF2": [-0.29, 0.32, 10.6, 11.1, 11.4], "r²SCAN+rVV10": [-0.42, 0.21, 11.7, 12.0, 12.2], "optB88-vdW": [-0.24, 0.41, 9.7, 10.3, 10.8], "RPBE": [-0.27, 0.36, 10.2, 10.8, 11.2], "bonds_at_the_saddle": "C–H 1.46 Å", "log10_prefactor": 13.9}, {"step": "Ir(EtCp)* → Ir(cyclo[C(CHCH3)CHCHCHCH])* + H*", "rev-vdW-DF2": [0.16, 0.78, 5.8, 7.0, 7.9], "r²SCAN+rVV10": [0.04, 0.83, 5.3, 6.6, 7.5], "optB88-vdW": [0.23, 0.81, 5.5, 6.8, 7.7], "RPBE": [0.61, 0.95, 4.0, 5.5, 6.6], "bonds_at_the_saddle": "C–H 1.87 Å", "log10_prefactor": 13.9}, {"step": "cyclo[CCCH2CH2CCHCH2CH]* → cyclo[CCCH2CH2CCCH2CH]* + H*", "rev-vdW-DF2": [-0.07, 0.69, 6.9, 8.0, 8.8], "r²SCAN+rVV10": [-0.18, 0.62, 7.6, 8.6, 9.3], "optB88-vdW": [-0.02, 0.77, 6.0, 7.3, 8.2], "RPBE": [-0.04, 0.74, 6.3, 7.5, 8.4], "bonds_at_the_saddle": "C–H 1.39 Å", "log10_prefactor": 14.0}, {"step": "Ir(cyclo[C(CHCH3)CHCHCHCH])* → Ir* + cyclo[C(CHCH3)CHCHCHCH]*", "rev-vdW-DF2": [-0.03, 0.7, 2.7, 4.2], "r²SCAN+rVV10": [-0.05, 1.29, -0.6, 1.7, 3.3], "optB88-vdW": [0.04, 0.7, 2.7, 4.2], "RPBE": [0.49, 1.71, -5.0, -2.0, 0.2], "bonds_at_the_saddle": "Ir–C 2.68 Å", "log10_prefactor": 13.0}, {"step": "cyclo[CCCH2CH2CCCH2CH]* → CCH2CH2CCCH2CHC*", "rev-vdW-DF2": [-0.8, 1.03, 2.8, 4.6, 5.9], "r²SCAN+rVV10": [-0.93, 1.01, 2.9, 4.7, 6.0], "optB88-vdW": [-0.78, 1.07, 2.3, 4.3, 5.6], "RPBE": [-0.93, 1.03, 2.8, 4.6, 5.9], "bonds_at_the_saddle": "C–C 1.93 Å", "log10_prefactor": 13.6}, {"step": "CCH2CH2CCCH2CHC* → CCH2CH2CCCHCHC* + H*", "rev-vdW-DF2": [0.07, 1.09, 3.6, 5.4, 6.6], "r²SCAN+rVV10": [0.11, 1.2, 2.4, 4.3, 5.7], "optB88-vdW": [0.02, 1.11, 3.4, 5.1, 6.4], "RPBE": [0.02, 1.12, 3.2, 5.0, 6.3], "bonds_at_the_saddle": "C–H 1.46 Å", "log10_prefactor": 14.9}, {"step": "cyclo[C(CHCH3)CHCHCHCH]* → cyclo[C(CHCH2)CHCHCHCH]* + H*", "rev-vdW-DF2": [-0.11, 0.69, 6.5, 7.6, 8.4], "r²SCAN+rVV10": [-0.17, 0.67, 6.8, 7.9, 8.6], "optB88-vdW": [-0.03, 0.81, 5.4, 6.7, 7.6], "RPBE": [0.09, 0.87, 4.6, 6.1, 7.1], "bonds_at_the_saddle": "C–H 1.48 Å", "log10_prefactor": 13.7}, {"step": "cyclo[C(CHCH2)CHCHCHCH]* → cyclo[C(CHCH)CHCHCHCH]* + H*", "rev-vdW-DF2": [0.07, 0.71, 6.8, 8.0, 8.8], "r²SCAN+rVV10": [-0.05, 0.63, 7.7, 8.7, 9.4], "optB88-vdW": [0.15, 0.82, 5.6, 7.0, 7.9], "RPBE": [0.12, 0.77, 6.1, 7.4, 8.3], "bonds_at_the_saddle": "C–H 1.47 Å", "log10_prefactor": 14.2}, {"step": "CCH2CH2CCCHCHC* → CCH2CH2C* + CCHCHC*", "rev-vdW-DF2": [-0.35, 1.54, -2.4, 0.3, 2.3], "r²SCAN+rVV10": [-0.51, 1.61, -3.2, -0.3, 1.7], "optB88-vdW": [-0.17, 1.6, -3.1, -0.3, 1.8], "RPBE": [-0.23, 1.59, -3.0, -0.1, 1.9], "bonds_at_the_saddle": "C–C 1.94 Å", "log10_prefactor": 13.9}, {"step": "cyclo[C(CHCH)CHCHCHCH]* → cyclo[C(CHC)CHCHCHCH]* + H*", "rev-vdW-DF2": [0.06, 0.56, 8.6, 9.4, 10.0], "r²SCAN+rVV10": [0.03, 0.53, 8.9, 9.7, 10.3], "optB88-vdW": [0.1, 0.62, 8.0, 8.9, 9.6], "RPBE": [0.09, 0.58, 8.3, 9.2, 9.8], "bonds_at_the_saddle": "C–H 1.54 Å", "log10_prefactor": 14.3}, {"step": "cyclo[C(CHC)CHCHCHCH]* → cyclo[C(CHC)CCHCHCH]* + H*", "rev-vdW-DF2": [0.53, 1.11, 2.8, 4.6, 5.9], "r²SCAN+rVV10": [0.48, 1.11, 2.7, 4.6, 5.9], "optB88-vdW": [0.61, 1.22, 1.5, 3.6, 5.0], "RPBE": [0.58, 1.19, 1.9, 3.9, 5.3], "bonds_at_the_saddle": "C–H 1.56 Å", "log10_prefactor": 14.3}, {"step": "cyclo[C(CHC)CCHCHCH]* → cyclo[C(CHC)CCCHCH]* + H*", "rev-vdW-DF2": [0.47, 1.09, 3.6, 5.5, 6.9], "r²SCAN+rVV10": [0.55, 1.16, 3.0, 5.0, 6.4], "optB88-vdW": [0.32, 1.01, 4.5, 6.3, 7.5], "RPBE": [0.08, 0.84, 6.3, 7.8, 8.8], "bonds_at_the_saddle": "C–H 1.49 Å", "log10_prefactor": 15.2}, {"step": "cyclo[C(CHC)CCCHCH]* → CCHCHC(C)CHC*", "note": "Its top is the highest of several saddles.", "rev-vdW-DF2": [-0.96, 0.18, 11.5, 11.8, 12.0], "r²SCAN+rVV10": [-1.16, 0.16, 11.7, 11.9, 12.1], "optB88-vdW": [-0.8, 0.26, 10.6, 11.0, 11.3], "RPBE": [-0.69, 0.26, 10.6, 11.0, 11.3], "bonds_at_the_saddle": "C–C 1.81 Å", "log10_prefactor": 13.3}, {"step": "CCHCHC(C)CHC* → CCHCHCCHC* + C*", "rev-vdW-DF2": [0.07, 1.46, -2.2, 0.4, 2.3], "r²SCAN+rVV10": [-0.01, 1.42, -1.8, 0.8, 2.6], "optB88-vdW": [0.04, 1.51, -2.7, 0.1, 2.0], "RPBE": [0.05, 1.61, -3.8, -0.9, 1.2], "bonds_at_the_saddle": "C–C 2.71 Å", "log10_prefactor": 13.3}, {"step": "CCHCHCCHC* → CHCCHCHC* + C*", "times": "2", "rev-vdW-DF2": [0.17, 1.29, -0.2, 2.1, 3.8], "r²SCAN+rVV10": [0.1, 1.31, -0.5, 1.9, 3.6], "optB88-vdW": [0.2, 1.27, -0.1, 2.2, 3.9], "RPBE": [0.21, 1.31, -0.4, 1.9, 3.6], "bonds_at_the_saddle": "C–C 2.23 Å", "log10_prefactor": 13.4}, {"step": "CHCCHCHC* → CCHCHC* + CH*", "times": "2", "note": "Its lowest proposed path had no saddle. Any further barrier is the height of a pose on that path over the lowest one.", "rev-vdW-DF2": [-0.46, 3.3, 4.9, 6.1], "r²SCAN+rVV10": [-0.66, 0.95, 3.2, 4.9, 6.1], "optB88-vdW": [-0.28, 0.99, 2.8, 4.5, 5.8], "RPBE": [-0.27, 0.98, 2.9, 4.6, 5.8], "log10_prefactor": 13.2}, {"step": "CCH2CH2C* → 2 CH2C*", "rev-vdW-DF2": [0.07, 1.54, -1.3, 1.5, 3.4], "r²SCAN+rVV10": [-0.09, 1.64, -2.3, 0.6, 2.6], "optB88-vdW": [0.09, 1.48, -0.7, 1.9, 3.8], "RPBE": [0.15, 1.57, -1.6, 1.2, 3.1], "bonds_at_the_saddle": "C–C 2.67 Å", "log10_prefactor": 15.0}, {"step": "CH2C* + H* → CH2CH*", "times": "2", "rev-vdW-DF2": [0.45, 0.62, 6.2, 7.3, 8.1], "r²SCAN+rVV10": [0.6, 0.64, 5.5, 6.8, 7.7], "optB88-vdW": [0.39, 0.65, 6.0, 7.1, 8.0], "RPBE": [0.42, 0.62, 6.3, 7.4, 8.2], "bonds_at_the_saddle": "C–H 1.39 Å", "log10_prefactor": 12.8}, {"step": "C* + H* → CH*", "times": "3", "rev-vdW-DF2": [-0.47, 0.63, 6.5, 7.6, 8.4], "r²SCAN+rVV10": [-0.37, 0.68, 6.0, 7.2, 8.1], "optB88-vdW": [-0.5, 0.66, 6.2, 7.3, 8.2], "RPBE": [-0.54, 0.62, 6.6, 7.7, 8.5], "bonds_at_the_saddle": "C–H 1.53 Å", "log10_prefactor": 13.2}, {"step": "2 CH* → C2H2*", "times": "5/2", "rev-vdW-DF2": [0.63, 1.26, -0.6, 1.8, 3.5], "r²SCAN+rVV10": [0.71, 1.31, -1.2, 1.3, 3.0], "optB88-vdW": [0.56, 1.23, -0.3, 2.0, 3.6], "RPBE": [0.58, 1.23, -0.3, 2.0, 3.6], "bonds_at_the_saddle": "C–C 2.33 Å", "log10_prefactor": 12.9}, {"step": "C2H2* + H* → CH2CH*", "times": "5/2", "rev-vdW-DF2": [0.35, 0.67, 5.7, 6.9, 7.8], "r²SCAN+rVV10": [0.48, 0.69, 5.4, 6.7, 7.6], "optB88-vdW": [0.29, 0.71, 5.3, 6.6, 7.5], "RPBE": [0.29, 0.67, 5.7, 6.9, 7.8], "bonds_at_the_saddle": "C–H 1.37 Å", "log10_prefactor": 12.8}, {"step": "CH2CH* + H* → C2H4*", "times": "9/2", "rev-vdW-DF2": [0.17, 0.45, 8.0, 8.8, 9.4], "r²SCAN+rVV10": [0.25, 0.45, 8.0, 8.8, 9.4], "optB88-vdW": [0.08, 0.48, 7.6, 8.5, 9.2], "RPBE": [0.06, 0.45, 8.0, 8.8, 9.4], "bonds_at_the_saddle": "C–H 1.48 Å", "log10_prefactor": 12.7}, {"step": "C2H4* → C2H4(g)", "times": "9/2", "rev-vdW-DF2": [1.39, 1.39, 2.7, 5.1, 6.8], "r²SCAN+rVV10": [1.6, 1.6, 0.4, 3.2, 5.2], "optB88-vdW": [1.35, 1.35, 3.1, 5.5, 7.1], "RPBE": [0.61, 0.61, 11.0, 12.0, 12.7], "log10_prefactor": 17.3}, {"step": "Ir* → Ir(s)", "reaction_energy_eV": {"rev-vdW-DF2": -1.83, "r²SCAN+rVV10": -1.93, "optB88-vdW": -1.73, "RPBE": -1.72}}]}, {"dose": "CH3CH2OH", "sum": "9/2 CH3CH2OH(g) + 3 CCHCHC* → CCHCHCCHC* + 9/2 CH3CHO(g) + 3 C2H4(g)", "steps": [{"step": "CH3CH2OH(g) → CH3CH2OH*", "times": "9/2", "rev-vdW-DF2": [-0.79, 0.0, 5.1, 5.0, 5.0], "r²SCAN+rVV10": [-1.0, 0.0, 5.1, 5.0, 5.0], "optB88-vdW": [-0.83, 0.0, 5.1, 5.0, 5.0], "RPBE": [0.04, 0.04, 0.5, 0.8, 1.0]}, {"step": "CH3CH2OH* → CH3CHOH* + H*", "times": "9/2", "rev-vdW-DF2": [-0.24, 0.66, 7.6, 8.6, 9.4], "r²SCAN+rVV10": [-0.35, 0.7, 7.2, 8.3, 9.1], "optB88-vdW": [-0.18, 0.75, 6.7, 7.9, 8.7], "RPBE": [0.0, 0.69, 7.4, 8.5, 9.2], "bonds_at_the_saddle": "C–H 1.60 Å", "log10_prefactor": 14.5}, {"step": "CCHCHC* → CHCHC* + C*", "times": "2", "rev-vdW-DF2": [0.53, 1.65, -3.9, -0.9, 1.2], "r²SCAN+rVV10": [0.42, 1.69, -4.3, -1.3, 0.9], "optB88-vdW": [0.54, 1.65, -4.0, -0.9, 1.2], "RPBE": [0.57, 1.69, -4.3, -1.2, 0.9], "bonds_at_the_saddle": "C–C 2.13 Å", "log10_prefactor": 13.6}, {"step": "CH3CHOH* → CH3CHO* + H*", "times": "9/2", "rev-vdW-DF2": [-0.01, 0.68, 7.4, 8.4, 9.1], "r²SCAN+rVV10": [-0.05, 0.77, 6.4, 7.5, 8.3], "optB88-vdW": [0.0, 0.71, 7.1, 8.1, 8.8], "RPBE": [0.1, 0.75, 6.7, 7.8, 8.6], "bonds_at_the_saddle": "O–H 1.43 Å", "log10_prefactor": 14.3}, {"step": "CH3CHO* → CH3CHO(g)", "times": "9/2", "rev-vdW-DF2": [0.92, 0.92, 9.1, 10.7, 11.7], "r²SCAN+rVV10": [1.19, 1.19, 6.3, 8.3, 9.7], "optB88-vdW": [0.9, 0.9, 9.3, 10.8, 11.9], "RPBE": [-0.11, 0.0, 13.0, 13.1, 13.1], "log10_prefactor": 18.8}, {"step": "CHCHC* → CHC* + CH*", "times": "2", "rev-vdW-DF2": [0.0, 1.27, 0.6, 2.9, 4.5], "r²SCAN+rVV10": [-0.08, 1.32, 0.2, 2.5, 4.1], "optB88-vdW": [0.05, 1.3, 0.4, 2.7, 4.3], "RPBE": [0.01, 1.29, 0.5, 2.8, 4.4], "bonds_at_the_saddle": "C–C 2.00 Å", "log10_prefactor": 14.1}, {"step": "CHC* + H* → CH2C*", "times": "2", "rev-vdW-DF2": [-0.66, 0.78, 5.0, 6.4, 7.3], "r²SCAN+rVV10": [-0.58, 0.89, 3.8, 5.4, 6.5], "optB88-vdW": [-0.72, 0.78, 4.9, 6.3, 7.3], "RPBE": [-0.75, 0.8, 4.7, 6.1, 7.1], "bonds_at_the_saddle": "C–H 1.60 Å", "log10_prefactor": 13.2}, {"step": "CH2C* + H* → CH2CH*", "times": "2", "values": "as above"}, {"step": "C* + H* → CH*", "values": "as above"}, {"step": "CCHCHC* + CH* → CHCCHCHC*", "note": "Its lowest proposed path had no saddle. Any further barrier is the height of a pose on that path over the lowest one.", "rev-vdW-DF2": [0.46, -1.8, 0.8, 2.7], "r²SCAN+rVV10": [0.66, 1.61, -4.1, -1.0, 1.1], "optB88-vdW": [0.28, 1.27, -0.4, 2.0, 3.6], "RPBE": [0.27, 1.25, -0.3, 2.1, 3.7], "log10_prefactor": 13.1}, {"step": "CHCCHCHC* + C* → CCHCHCCHC*", "rev-vdW-DF2": [-0.17, 1.11, 1.1, 3.2, 4.6], "r²SCAN+rVV10": [-0.1, 1.21, 0.0, 2.3, 3.9], "optB88-vdW": [-0.2, 1.07, 1.6, 3.5, 4.9], "RPBE": [-0.21, 1.1, 1.3, 3.3, 4.8], "bonds_at_the_saddle": "C–C 2.23 Å", "log10_prefactor": 13.0}, {"step": "2 CH* → C2H2*", "values": "as above"}, {"step": "C2H2* + H* → CH2CH*", "values": "as above"}, {"step": "CH2CH* + H* → C2H4*", "times": "3", "values": "as above"}, {"step": "C2H4* → C2H4(g)", "times": "3", "values": "as above"}]}]}, "competing_reactions": {"fastest_steps_of_each_reactant_and_ligand": {"Ir(EtCp)(cod)*": [{"step": "Ir(EtCp)(cod)* → Ir(cyclo[CCH2CH2CHCHCH2CH2CH])(EtCp)* + H*", "values": "as above"}, {"step": "Ir(EtCp)(cod)* → Ir(cyclo[C(CHCH3)CHCHCHCH])(cod)* + H*", "rev-vdW-DF2": [-2.92, 0.54, 8.8, 9.5, 9.9], "r²SCAN+rVV10": [-3.35, 0.43, 10.0, 10.4, 10.8], "optB88-vdW": [-2.7, 0.67, 7.4, 8.3, 9.0], "RPBE": [-1.21, 1.11, 2.7, 4.4, 5.7], "bonds_at_the_saddle": "C–H 1.53 Å", "log10_prefactor": 14.2}, {"step": "Ir(EtCp)(cod)* → Ir(EtCp)(cod)(g)", "rev-vdW-DF2": [1.34, 1.34, 4.5, 6.8, 8.4], "r²SCAN+rVV10": [1.66, 1.66, 1.1, 4.0, 6.0], "optB88-vdW": [1.46, 1.46, 3.2, 5.7, 7.5], "RPBE": [-0.24, 0.0, 13.0, 13.1, 13.1], "log10_prefactor": 18.6}], "CH3CH2OH*": [{"step": "CH3CH2OH* → CH3CH2OH(g)", "rev-vdW-DF2": [0.79, 0.79, 8.8, 10.1, 11.0], "r²SCAN+rVV10": [1.0, 1.0, 6.5, 8.3, 9.4], "optB88-vdW": [0.83, 0.83, 8.4, 9.8, 10.7], "RPBE": [-0.04, 0.0, 13.0, 13.1, 13.1], "log10_prefactor": 17.0}, {"step": "CH3CH2OH* → CH3CHOH* + H*", "values": "as above"}, {"step": "CH3CH2OH* → CH3CH2O* + H*", "rev-vdW-DF2": [0.1, 0.71, 7.0, 7.9, 8.6], "r²SCAN+rVV10": [0.02, 0.77, 6.2, 7.3, 8.1], "optB88-vdW": [0.11, 0.75, 6.5, 7.6, 8.3], "RPBE": [0.3, 0.74, 6.6, 7.6, 8.4], "bonds_at_the_saddle": "O–H 1.45 Å", "log10_prefactor": 14.1}], "(EtCp)*": [{"step": "(EtCp)* → cyclo[C(CHCH3)CHCHCHCH]* + H*", "rev-vdW-DF2": [-0.56, 0.42, 9.7, 10.3, 10.8], "r²SCAN+rVV10": [-0.69, 0.35, 10.5, 10.9, 11.3], "optB88-vdW": [-0.5, 0.51, 8.7, 9.5, 10.0], "RPBE": [-0.36, 0.56, 8.2, 9.0, 9.7], "bonds_at_the_saddle": "C–H 1.39 Å", "log10_prefactor": 14.0}], "cod*": [{"step": "cod* → cyclo[CCH2CH2CHCHCH2CH2CH]* + H*", "rev-vdW-DF2": [-0.43, 0.13, 12.6, 12.6, 12.6], "r²SCAN+rVV10": [-0.46, 0.09, 13.0, 12.9, 12.9], "optB88-vdW": [-0.35, 0.25, 11.3, 11.5, 11.7], "RPBE": [-0.35, 0.22, 11.5, 11.8, 11.9], "bonds_at_the_saddle": "C–H 1.46 Å", "log10_prefactor": 13.7}, {"step": "cod* → cod(g)", "rev-vdW-DF2": [2.07, 2.07, -2.9, 0.9, 3.6], "r²SCAN+rVV10": [2.54, 2.54, -7.9, -3.2, 0.1], "optB88-vdW": [1.95, 1.95, -1.6, 2.0, 4.5], "RPBE": [-0.05, 0.0, 13.0, 13.1, 13.1], "log10_prefactor": 19.2}]}, "the_precursor_alone": {"about": "One dose and purge of the precursor on the clean face at 400 °C, in rev-vdW-DF2's simulation.", "gases_given_off_less_taken_up_per_nm2": {"H2(g)": 8.6, "Ir(EtCp)(cod)(g)": -1.3}, "left_on_each_nm2": {"CCHCHC*": 2.1, "CCHCHCCHC*": 1.3, "CCHCHC(C)CHC*": 0.38}, "one_of_its_routes": "Ir(EtCp)(cod)(g) → Ir(s) + CCHCHC(C)CHC* + 2 CCHCHC* + 7 H2(g)", "steps": [{"step": "Ir(EtCp)(cod)(g) → Ir(EtCp)(cod)*", "values": "as above"}, {"step": "Ir(EtCp)(cod)* → Ir(cyclo[CCH2CH2CHCHCH2CH2CH])(EtCp)* + H*", "values": "as above"}, {"step": "Ir(cyclo[CCH2CH2CHCHCH2CH2CH])(EtCp)* → Ir(EtCp)* + cyclo[CCH2CH2CHCHCH2CH2CH]*", "values": "as above"}, {"step": "cyclo[CCH2CH2CHCHCH2CH2CH]* → cyclo[CCH2CH2CHCCH2CH2CH]* + H*", "values": "as above"}, {"step": "cyclo[CCH2CH2CHCCH2CH2CH]* → cyclo[CCH2CH2CHCCHCH2CH]* + H*", "values": "as above"}, {"step": "cyclo[CCH2CH2CHCCHCH2CH]* → cyclo[CCCH2CH2CCHCH2CH]* + H*", "values": "as above"}, {"step": "Ir(EtCp)* → Ir(cyclo[C(CHCH3)CHCHCHCH])* + H*", "values": "as above"}, {"step": "cyclo[CCCH2CH2CCHCH2CH]* → cyclo[CCCH2CH2CCCH2CH]* + H*", "values": "as above"}, {"step": "Ir(cyclo[C(CHCH3)CHCHCHCH])* → Ir* + cyclo[C(CHCH3)CHCHCHCH]*", "values": "as above"}, {"step": "cyclo[CCCH2CH2CCCH2CH]* → CCH2CH2CCCH2CHC*", "values": "as above"}, {"step": "CCH2CH2CCCH2CHC* → CCH2CH2CCCHCHC* + H*", "values": "as above"}, {"step": "cyclo[C(CHCH3)CHCHCHCH]* → cyclo[C(CHCH2)CHCHCHCH]* + H*", "values": "as above"}, {"step": "cyclo[C(CHCH2)CHCHCHCH]* → cyclo[C(CHCH)CHCHCHCH]* + H*", "values": "as above"}, {"step": "CCH2CH2CCCHCHC* → CCH2CH2C* + CCHCHC*", "values": "as above"}, {"step": "cyclo[C(CHCH)CHCHCHCH]* → cyclo[C(CHC)CHCHCHCH]* + H*", "values": "as above"}, {"step": "cyclo[C(CHC)CHCHCHCH]* → cyclo[C(CHC)CCHCHCH]* + H*", "values": "as above"}, {"step": "cyclo[C(CHC)CCHCHCH]* → cyclo[C(CHC)CCCHCH]* + H*", "values": "as above"}, {"step": "cyclo[C(CHC)CCCHCH]* → CCHCHC(C)CHC*", "values": "as above"}, {"step": "CCH2CH2C* → CCH2CHC* + H*", "rev-vdW-DF2": [0.28, 0.99, 3.7, 5.4, 6.5], "r²SCAN+rVV10": [0.16, 0.93, 4.4, 5.9, 6.9], "optB88-vdW": [0.35, 1.08, 2.8, 4.6, 5.9], "RPBE": [0.43, 1.15, 2.1, 4.0, 5.3], "bonds_at_the_saddle": "C–H 1.63 Å", "log10_prefactor": 14.1}, {"step": "CCH2CHC* → CCHCHC* + H*", "rev-vdW-DF2": [-0.14, 0.8, 5.8, 7.1, 8.0], "r²SCAN+rVV10": [-0.23, 0.75, 6.4, 7.6, 8.4], "optB88-vdW": [-0.08, 0.9, 4.8, 6.2, 7.3], "RPBE": [-0.02, 0.93, 4.5, 6.0, 7.0], "bonds_at_the_saddle": "C–H 1.47 Å", "log10_prefactor": 14.1}, {"step": "2 H* → H2*", "times": "7", "rev-vdW-DF2": [0.96, 1.01, 4.0, 6.0, 7.3], "r²SCAN+rVV10": [1.18, 1.19, 2.2, 4.4, 6.0], "optB88-vdW": [0.88, 0.95, 4.7, 6.5, 7.8], "RPBE": [0.77, 0.93, 4.9, 6.7, 7.9], "bonds_at_the_saddle": "H–H 0.76 Å", "log10_prefactor": 14.9}, {"step": "H2* → H2(g)", "times": "7", "rev-vdW-DF2": [0.05, 0.05, 11.1, 11.0, 11.0], "r²SCAN+rVV10": [0.06, 0.06, 11.0, 10.9, 10.9], "optB88-vdW": [0.06, 0.06, 11.0, 10.9, 10.9], "RPBE": [-0.02, 0.0, 11.8, 11.6, 11.5], "log10_prefactor": 11.4}, {"step": "Ir* → Ir(s)", "values": "as above"}]}, "by_thermodynamics": {"about": "Each reactant's most favourable overall reaction by itself or with the film, whatever its rate, among the calculated solids and this network's gases, by rev-vdW-DF2's free energy at 300 °C.", "Ir(EtCp)(cod)": {"reaction": "Ir(EtCp)(cod)(g) → Ir(s) + 39/4 C(s) + 21/4 CH4(g)", "electronic energy, and free energy at 200, 300 and 400 °C with each gas at 1 bar, in eV": {"rev-vdW-DF2": [-5.79, -8.85, -9.42, -9.96], "r²SCAN+rVV10": [-5.97, -9.03, -9.59, -10.14], "optB88-vdW": [-5.98, -9.04, -9.61, -10.15], "RPBE": [-5.19, -8.25, -8.82, -9.37]}, "agreement": "The functionals agree on the sign at 300 °C, where they differ by up to 0.79 eV, or 8% of its mean size."}, "CH3CH2OH": {"reaction": "CH3CH2OH(g) → 1/2 CO2(g) + 3/2 CH4(g)", "electronic energy, and free energy at 200, 300 and 400 °C with each gas at 1 bar, in eV": {"rev-vdW-DF2": [-0.68, -1.36, -1.48, -1.6], "r²SCAN+rVV10": [-0.68, -1.36, -1.48, -1.6], "optB88-vdW": [-0.71, -1.52, -1.63], "RPBE": [-0.92, -1.61, -1.72, -1.84]}}}, "decomposition_in_the_gas": {"method": "Single points in Gaussian bases in our DFT code, on PBE0-D3(BJ) structures, for the single steps that a search with the learned potential OrbMol-v2 found likeliest. Saddles have transition-state theory's rates, and bonds that break without one a ceiling, from rejoining at every collision. The rates are for 10 Pa of the vapour in 100 Pa of N2, and are forward ones alone, so less is lost where the products rejoin. Surfaces, chains and routes of several steps aren't counted, and can be far faster. Against 5 measured rates of silanes' and aluminium alkyls' eliminations at high pressure, the rates were off by a mean factor of 18.1 in ωB97M-V, 19.8 in PBE0-D3(BJ) and 86.0 in r²SCAN-D4. As free-energy barriers, in ωB97M-V, 8 differences between them of over 0.2 eV (0.68 on average) were 29% off, and 100% had the right sign. So ωB97M-V missed our pass mark (tenfold, with differences under 50% off and 85% right in sign). No transition metal's rate was checked, nor the slowing at low pressure. These rates aren't in the simulation.", "Ir(EtCp)(cod)": {"fastest_at_400_°C": "Ir(EtCp)(cod) → Ir(cyclo[C(CH2)CHCHCHCH])(cod) + CH3", "doubts": ["A cyclic diene can pass its hydrogens to the metal and on to another ligand, or lose them as H2, in several steps, which the total lacks."], "log10 of a ceiling on the calculated channels' forward rate per second at 200, 300 and 400 °C": {"ωB97M-V": [-18.6, -12.0, -7.3], "PBE0-D3(BJ)": [-16.9, -10.6, -6.1], "r²SCAN-D4": [-13.4, -7.7, -3.7], "ωB97M(2)": [-18.9, -12.2, -7.5]}}, "CH3CH2OH": {"fastest_at_400_°C": "CH3CH2OH → C2H4 + H2O", "log10 of the calculated channels' forward rate per second at 200, 300 and 400 °C": {"ωB97M-V": [-16.4, -11.2, -7.5], "PBE0-D3(BJ)": [-16.1, -10.9, -7.2], "r²SCAN-D4": [-14.7, -9.7, -6.2], "ωB97M(2)": [-16.9, -11.6, -7.8], "CCSD(T)": [-17.1, -11.8, -7.9]}}}}, "simulated_growth": {"about": "Simulated every 25 °C. Growth is the metal's atoms a nm² in the last cycle, and counts from 0.15. It's unlimited, as in chemical vapour deposition, if it's over 30 or if a dose of the precursor by itself still deposits over a quarter as much after 200 to 1,900 s of it, on the shared steps, which lack any traps or routes that this cycle's add. That deposit may then still be changing, by tenfold or more. What one reactant deposits otherwise is named at about that share, and etching is a net loss of the metal. Such rates assume an endless supply of gas. Self-limited growth needn't be saturated, since the cycle may clear the residues that stop a reactant by itself. A window is where growth is self-limited, the metal's share of the deposit is within 9 at.% of the film's, the precursor doesn't go on depositing with its residues, and no foreign solid is named. One is named only if it's favoured at the end of every dose (in unlimited growth, of the precursor's), among the elements and the incomplete set of compounds, nearly all binary, that were calculated. The face also has to hold over one atom a nm² of each of its foreign elements, even if only in whole ligands, so a solid may be favoured within a window too. Of several, the one that gains most for each of its atoms is named, though another may be more stable. All four functionals put every checked deposition from a halide, a carbonyl or RuO4 too far uphill, by about half of its enthalpy's mean size, so a lack of growth, or etching, may be false even where they agree.", "doubt": "The precursor's carbon has no sink in the model's main runs, so any that stays shuts the face, and limits the growth by assumption. A lack of deposition by the precursor alone, or a window's upper end, is therefore no sign that it's stable. In the other limit, if its carbon can also become graphite with no barrier, which may be too easy, the precursor alone first goes on depositing at 350 °C in rev-vdW-DF2. Only bare C atoms and chains become graphite, so any other fragments can jam the face, and delay that by over 100 K.", "rev-vdW-DF2": {"outcomes": {"50 to 650 °C": "no growth of Ir, with solid C favoured"}, "°C": [100, 150, 200, 250, 300, 350, 400], "Ir in a cycle": [0, 0, 0, 0, 0, 0, 0], "Ir from the precursor alone, with no sink for its carbon": [0, 0, 0, 0, 0, 0, 0], "Ir from the precursor alone, if its residues can form solids, and its carbon graphite, with no barrier": [0, 0, 0, 0, 0, 0.86, 2.1], "C left in broken ligands by its first dose": [12, 14, 20, 20, 20, 20, 19], "at_400_°C_where_the_cycles_give_no_growth": {"left_on_each_nm2": {"CCHCHCCHC*": 2.3, "CCHCHC*": 1.5, "CCHCHC(C)CHC*": 0.056}, "most_limiting_step": "The face is still slowly filling with C, of which the doses remove less than they bring."}}, "r²SCAN+rVV10": {"outcomes": {"50 to 650 °C": "no growth of Ir, with solid C favoured"}, "°C": [100, 150, 200, 250, 300, 350, 400], "Ir in a cycle": [0, 0, 0, 0, 0, 0, 0], "Ir from the precursor alone, with no sink for its carbon": [0, 0.015, 0, 0, 0, 0, 0], "Ir from the precursor alone, if its residues can form solids, and its carbon graphite, with no barrier": [0, 0.015, 0, 0, 0, 0, 0], "C left in broken ligands by its first dose": [12, 12, 19, 21, 21, 21, 20], "at_400_°C_where_the_cycles_give_no_growth": {"left_on_each_nm2": {"CCHCHCCHC*": 2.0, "CCHCHC*": 1.9, "CCH2CH2CCCHCHC*": 0.091}}}, "optB88-vdW": {"outcomes": {"50 to 650 °C": "no growth of Ir, with solid C favoured"}, "°C": [100, 150, 200, 250, 300, 350, 400], "Ir in a cycle": [0.0062, 0, 0, 0, 0, 0, 0], "Ir from the precursor alone, with no sink for its carbon": [0, 0, 0, 0, 0, 0, 0], "Ir from the precursor alone, if its residues can form solids, and its carbon graphite, with no barrier": [0, 0, 0, 0, 0, 1.9], "C left in broken ligands by its first dose": [11, 15, 21, 21, 21, 21, 20], "at_400_°C_where_the_cycles_give_no_growth": {"left_on_each_nm2": {"CCHCHCCHC*": 2.0, "CCHCHC*": 1.7, "CCH2CH2CCCHCHC*": 0.13}}}, "RPBE": {"outcomes": {"50 to 325 °C": "no growth of Ir", "350 to 650 °C": "no growth of Ir, with solid C favoured"}, "°C": [100, 150, 200, 250, 300, 350, 400], "Ir in a cycle": [0, 0, 0, 0, 0, 0, 0], "Ir from the precursor alone, with no sink for its carbon": [0, 0, 0, 0, 0, 0, 0], "Ir from the precursor alone, if its residues can form solids, and its carbon graphite, with no barrier": [0, 0, 0, 0, 0, 0, 0], "C left in broken ligands by its first dose": [0, 0, 0, 0, 0, 0, 0]}, "rev-vdW-DF2, if every adsorbate crowds every other": {"50 to 650 °C": "no growth of Ir, with solid C favoured"}}, "one_simulated_cycle": {"about": "Cycle 100 of rev-vdW-DF2's simulation at 400 °C, on each nm². Only the largest amounts are given.", "doses": [{"dose": "Ir(EtCp)(cod)", "gases_given_off_less_taken_up": {}, "left_after_its_purge": {"CCHCHCCHC*": 2.3, "CCHCHC*": 1.5, "CCHCHC(C)CHC*": 0.06}}, {"dose": "CH3CH2OH", "gases_given_off_less_taken_up": {"CH3CH2OH(g)": -0.0079, "CH3CHO(g)": 0.0075, "H2(g)": 0.0069}, "left_after_its_purge": {"CCHCHCCHC*": 2.3, "CCHCHC*": 1.5, "CCHCHC(C)CHC*": 0.056}}]}, "simulated_window_up_to_400_°C": {"rev-vdW-DF2": "none", "r²SCAN+rVV10": "none", "optB88-vdW": "none", "RPBE": "none", "agreement": "No functional has one.", "rev-vdW-DF2, if every adsorbate crowds every other": "none"}}